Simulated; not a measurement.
{"formula": "IrO2", "space_group": "P4_2/mnm", "property": "relaxed structure and ground state", "method": {"name": "r²SCAN", "program": "ABINIT 10.8.3", "in_general": "The crystal is relaxed with density functional theory in ABINIT, a plane-wave PAW code, using r²SCAN, a meta-GGA functional, with spin. DFT starts from a learned potential's guess (PET-MAD or PET-OMat) where that lies near the starting structure, and from the starting structure too where the guess goes far. A few collinear magnetic orders are tried wherever a moment survives, and the relaxation keeps the starting symmetry unless such an order lowers it. All this is at 0 K, for perfectly ordered crystals, without zero-point energy, spin–orbit coupling, a Hubbard U or long-range dispersion forces. ABINIT's PAW files are the JTH set, which was made with PBE.", "caveats": ["With this program's PAW files, the formation energies of some oxides, nitrides and fluorides lay 0.04 to 0.07 eV per atom from another program's in tests."]}, "values": {"volume_Å3_per_atom": 10.62, "density_g_per_cm3": 11.69, "formation_energy_eV_per_atom": -0.93, "band_gap_eV": 0.0, "magnetic_order": "none"}, "structure": {"cell": {"a": 4.488, "c": 3.163}, "sites": [["Ir", "2a", 0, 0, 0], ["O", "4f", 0.3085, 0.3085, 0]], "relaxed_in": "r²SCAN", "starting_structure": "a measured one from the Crystallography Open Database", "before_relaxation": {"space_group": "P4_2/mnm", "cell": {"a": 4.505, "c": 3.159}, "sites": [["Ir", "2a", 0, 0, 0], ["O", "4f", 0.3077, 0.3077, 0]]}}, "measured": ["Measured at an unlisted temperature: a = 4.505 Å and c = 3.159 Å (Bolzan et al., Acta Crystallographica B, 1997; COD 2101854). The relaxed volume is 0.6% smaller. In the measured cell, the relaxed fractional coordinates put every atom within 0.01 Å of its measured place."], "notes_on_the_results": {"notes": ["Relaxed IrO₂: space group P4_2/mnm, 6 atoms in the primitive cell, 10.62 Å³ per atom, 11.69 g/cm³", "Neighbours: Ir has 6 O (2 at 1.96 and 4 at 1.99 Å) [IrO₆ octahedron, angles 75 to 105°]. O has 3 Ir (1 at 1.96 and 2 at 1.99 Å). The shortest Ir–Ir distance is 3.16 Å.", "Formation energy: −0.930 eV per atom, from fcc Ir (space group Fm-3m) and O₂ molecules.", "Magnetism: no moments.", "This is the lowest state found from seven collinear starts. On the structure relaxed from parallel spins, rougher runs with fewer k-points give the states these energies in meV per Ir: parallel, −0.7; no moments, 0. With each relaxed and with the full k-points, none of them keeps its moments.", "Band gap (r²SCAN): none, so it is a metal. The density of states at the Fermi level, averaged over about 0.1 eV, is 0.47 per eV per atom."]}, "run_times": {"this_calculation": ["ABINIT, r²SCAN single point, 12 runs: from 22 s (6 atoms, 200 k-points, light settings) to 6.9 min (12 atoms, 96 k-points, spin-polarised, light settings) on 16 vCPUs, summing to 39 min.", "The learned potential PET-OMat, finite-difference Hessian to precondition DFT's relaxation (6 atoms): 9 s on 4 vCPUs (AMD EPYC).", "ABINIT, r²SCAN relaxation (6 atoms, 300 k-points, 2 steps): 80 s on 16 vCPUs (AMD EPYC).", "ABINIT, r²SCAN single point with band energies (6 atoms, 648 k-points, bands at 183 k-points): 95 s on 16 vCPUs (AMD EPYC).", "Together these used 11 vCPU-hours."]}}